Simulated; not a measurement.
{"formula": "LiNb3O8", "space_group": "Cmcm", "property": "point defect", "of": {"defect": "Pm on Li's site"}, "method": {"name": "HSE06 supercell at one k-point, with the atoms held where r²SCAN left them after a search in PBEsol, and corrected for its size, with the 4f electrons of Pm held in the core, as many as Pm³⁺ has", "program": "VASP 6.6.1, with our DFT code for the band gap and the permittivities, and pydefect 0.10.1 for the correction", "known_error": "This sort of defect wasn't checked systematically, but donors' levels deeper than 0.1 eV were 0.3 eV from measured ones on average, and anion vacancies' 0.5 eV; any level at which the 4f shell of Pm gains or loses an electron is missing, and so is any charge that needs one."}, "notes": ["Charges from +2 to 0 were calculated, in a supercell of 72 atoms whose images lie 9.6 Å apart. There, at one mean-value k-point, away from Γ, VASP relaxed ten defect structures with PBEsol, and then, with r²SCAN, the best at each charge that the defect held. A relaxation stops, often at its first step in the second functional, once it is predicted to gain under 4 meV more in the first or 8 meV in the second, and that gain is counted. One that runs out of steps may have up to 50 meV left. The size correction (after Kumagai and Oba) uses a static permittivity of 7 to 22 by axis.", "The 4f electrons of Pm are held in the core, so any band edge, level or trapping that they would bring is left out.", "Only the nearest neighbours are listed, so longer bonds may be left out.", "In such a compound of Nb, HSE06's gap may be too wide as well as too narrow, and the levels' depths err with it.", "The remaining notes are on the crystal's structure and ground state.", "In a wide-gap oxide of Ti, V, Nb, Ta, Mo or W, the gap in r²SCAN is typically 0 to 15% below the measured edge of absorption, by our tests."], "caution": "Some of these results are doubtful; see the notes after them.", "structure": {"cell": {"a": 3.804, "b": 20.675, "c": 8.832}, "sites": [["Li", "4c", 0, 0.0139, 0.25], ["Nb", "4c", 0, 0.2596, 0.25], ["Nb", "8f", 0, 0.1274, 0.5562], ["O", "4c", 0, 0.788, 0.25], ["O", "4c", 0, 0.9208, 0.25], ["O", "8f", 0, 0.0645, 0.0746], ["O", "8f", 0, 0.2039, 0.0919], ["O", "8f", 0, 0.3469, 0.0909]], "relaxed_in": "r²SCAN", "starting_structure": "a guess, made by putting other elements into another crystal's structure, and relaxing or resizing it with learned potentials"}, "values": {"host_band_gap_eV": 4.15, "stable_charges": [2, 1, 0], "further_charges_may_be_stable": true, "transition_levels": [{"charges": "+2/+1", "above_valence_band_eV": null, "below_conduction_band_eV": null}, {"charges": "+1/0", "above_valence_band_eV": null, "below_conduction_band_eV": null}]}, "ground_state": {"method": "r²SCAN", "program": "our DFT code", "energy_above_hull_meV_per_atom": 36, "magnetic_order": "none"}, "notes_on_the_results": {"notes": ["VASP then ran HSE06 on two of the defect's structures and on the perfect cell, with the atoms held. Those are the states that were stable in r²SCAN or might become so, and the hybrid hasn't tested any other charge. The valence-band top is the perfect cell's highest level, moved by r²SCAN's step from its k-point to the true top, and the gap of 4.1 eV is HSE06's by our DFT code.", "A carrier is widely spread in the hybrid. In so small a cell its exchange with itself and the size correction then make its level too deep, so that isn't settled.", "As the Fermi level rises through the gap, the defect's charge goes from +2 to +1, then 0. (+2/+1) isn't settled, and came out 4.03 eV above the valence-band top and 0.12 eV below the conduction-band bottom. (+1/0) isn't settled: at a charge of 0, a further electron may well be held like the one before it, but this method can't show by how much. It isn't known whether the defect can turn negative.", "Counting from the valence-band top, the study from r²SCAN's energies, in the same gap, has (+2/+1) at 3.94 eV; (+1/0) not settled. That study's energy at a charge of +1 isn't plain r²SCAN's, whose self-interaction tends to spread a carrier. The trapped electron's energy is taken from its orbital, as calculated in the same structure without that carrier. Not all of that study's levels are settled.", "At a charge of +2, it has 6 O at 2.29 to 2.61 Å, where Li had 3 O at 1.87 to 1.92 Å, and lies 1.7 Å off the site, and one Li atom has moved 0.8 Å away from the defect's site. At a charge of +1, with one unpaired electron and 38% of the atoms' spin on one Nb, it has 6 O at 2.27 to 2.61 Å, where Li had 3 O at 1.87 to 1.92 Å, and lies 1.7 Å off the site, and one Li atom has moved 0.8 Å away from the defect's site.", "At a charge of +1, HSE06 leaves a force of 1.4 eV/Å, net of any in the perfect cell, on an atom, so that state might gain up to some tenths of an eV by relaxing. At a charge of +1 a carrier has a wide orbital, which in so small a cell gains up to 0.13 eV too much by exchange with itself, so it may be bound that much less.", "The remaining notes are on the crystal's structure and ground state.", "The crystal lies 36 meV per atom above another structure of this formula, a measured one (COD 9015591) in space group P2_1/c."]}, "run_times": {"this_property": ["Our DFT code, r²SCAN single point (24 atoms, 36 k-points): 11 s on 4 vCPUs (AMD EPYC).", "Our DFT code, HSE06 single point with band energies (24 atoms, 36 k-points, bands at 1 k-point): 84 s on 16 vCPUs (AMD EPYC).", "Our DFT code, r²SCAN single point with band energies (24 atoms, 80 k-points, bands at 4 k-points): 22 s on 4 vCPUs (AMD EPYC).", "Our DFT code, r²SCAN DFPT Γ-point phonons, permittivity and Born charges with their ground state (24 atoms, 36 k-points, further k-points of its own for the field's response): 49 s on 16 vCPUs (AMD EPYC).", "pydefect, finite-size charge corrections, 15 runs: 2 to 4 s each on 4 vCPUs, summing to 37 s.", "Its runs, timed or not, include those on the perfect crystal, and the semilocal search for the defect's structures."]}}